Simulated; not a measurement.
{"formula": "MgSiO3", "space_group": "Pbcn", "property": "elastic stiffness", "method": {"name": "r²SCAN, from the stresses under strains of about 1% with the atoms relaxed, at 0 K", "program": "dft", "known_error": "In our tests of r²SCAN on semiconductors and insulators without moments, the bulk modulus was typically 6% from the measured one (167 crystals), and the shear modulus 4%, mostly too high (57)."}, "notes": ["The constants are the independent ones, in Voigt's notation, with x along a and y in the plane of a and b.", "The first three moduli are a polycrystal's, as Hill's means of Reuss's and Voigt's bounds, and they give the sound speeds and the Debye temperature. The hydrostatic bulk modulus is a single crystal's, in the limit of zero pressure. The minimum conductivity is Cahill's estimate of what vibrations alone would carry in the same solid fully disordered, at high temperature, and isn't the crystal's.", "An elastically stable crystal can still have unstable vibrations.", "The remaining notes are on the crystal's structure and ground state.", "A real form can lie above another if it is made at high pressure or temperature. DFT can also misrank two forms, as r²SCAN puts rutile above anatase, and hcp Co above bcc.", "The gap in r²SCAN is typically 20 to 30% too narrow, by our tests."], "structure": {"cell": {"a": 9.264, "b": 8.726, "c": 5.318}, "sites": [["Mg", "4c", 0, 0.0962, 0.25], ["Mg", "4c", 0, 0.7372, 0.25], ["Si", "8d", 0.2078, 0.4088, 0.0663], ["O", "8d", 0.1181, 0.0939, 0.5783], ["O", "8d", 0.123, 0.2502, 0.0696], ["O", "8d", 0.1505, 0.4753, 0.79]], "relaxed_in": "r²SCAN", "starting_structure": "a measured one from the Crystallography Open Database"}, "values": {"bulk_modulus_GPa": 116, "shear_modulus_GPa": 69.5, "young_modulus_GPa": 174, "poisson_ratio": 0.25, "elastically_stable": true, "elastic_constants_GPa": {"C11": 242, "C12": 79.7, "C13": 59.7, "C22": 162, "C23": 68.9, "C33": 240, "C44": 88.5, "C55": 55.6, "C66": 67.5}, "density_g_per_cm3": 3.1, "hydrostatic_bulk_modulus_GPa": 115, "bulk_modulus_bounds_GPa": [115, 118], "shear_modulus_bounds_GPa": [67.6, 71.4], "universal_anisotropy_index": 0.31, "bulk_over_shear_modulus": 1.68, "young_moduli_along_x_y_z_GPa": [200, 125, 208], "linear_compressibilities_along_x_y_z_per_TPa": [2.2, 4.04, 2.46], "longitudinal_sound_speed_km_per_s": 8.21, "transverse_sound_speed_km_per_s": 4.73, "mean_sound_speed_km_per_s": 5.26, "debye_temperature_K": 709, "minimum_lattice_thermal_conductivity_W_per_m_K": 2.0}, "measured": ["Measured on MgSiO3 (enstatite, Pbca): Debye temperature 731 K (from elastic constants, from room-temperature mean sound velocity).", "Measured on MgSiO3 (enstatite, Pbca): Debye temperature 734 K (298 K, from elastic constants).", "Measured on MgSiO3 (Pbca): Poisson's ratio 0.215 (295 K, Voigt-Reuss-Hill average of measured elastic constants).", "Measured on MgSiO3 (orthorhombic): Poisson's ratio 0.216 (single crystal, 298 K, Hill average from single-crystal elastic constants, Brillouin scattering).", "Measured on MgSiO3 (phase not stated): Young's modulus 90 GPa (ceramic).", "Measured: bulk modulus 112 GPa (protoenstatite).", "Measured: density 3.1 g/cm³ (protoenstatite, theoretical (X-ray) density).", "Measured: density 3.1 g/cm³ (protoenstatite, theoretical density).", "Measured on MgSiO3 (bridgmanite, Pnma): longitudinal speed of sound 10.94 km/s.", "Measured on MgSiO3 (perovskite, Pnma): longitudinal speed of sound 10.94 km/s (298 K).", "Measured on MgSiO3 (perovskite, Pnma): longitudinal speed of sound 11.04 km/s (298 K, Brillouin scattering).", "Measured on MgSiO3 (Pbca): mean speed of sound 5.376 km/s (measured elastic constants).", "Measured: shear modulus 63 GPa (protoenstatite, 298 K, isotropic average).", "Measured on MgSiO3 (perovskite, Pnma): transverse speed of sound 6.69 km/s (298 K, isotropic average).", "Measured on MgSiO3 (bridgmanite, Pnma): transverse speed of sound 6.69 km/s.", "Measured on MgSiO3 (orthorhombic): transverse speed of sound 4.864 km/s (single crystal, 298 K, Hill average from single-crystal elastic constants, Brillouin scattering)."], "ground_state": {"method": "r²SCAN", "program": "dft", "energy_above_hull_meV_per_atom": 6, "magnetic_order": "none"}, "notes_on_the_results": {"notes": ["The remaining notes are on the crystal's structure and ground state.", "The crystal lies 6 meV per atom above another structure of this formula, a measured one (COD 1548551) in space group P2_1/c."]}, "run_times": {"this_property": ["r²SCAN relaxation in a fixed cell for the elastic constants, 7 runs (40 atoms, 54 k-points): from 14 s (2 steps) to 32 s (5 steps) on 16 vCPUs (AMD EPYC), summing to 3.1 min."]}}